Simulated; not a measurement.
{"material": "amorphous Sn₀.₇Al₀.₃O₁.₈₅ on Si", "family": "amorphous insulators on silicon, germanium and other cubic channels", "design": {"channel": "Si", "host": "Sn", "guest": "Al", "share": 0.3, "nitrogen": 0}, "what": "one cell of amorphous Sn₀.₇Al₀.₃O₁.₈₅", "formula": "Al12Sn28O74", "method": "Quenched from the melt with the learned potential PET-MAD, which also gave the vibrations, and relaxed with its cell in r²SCAN (our DFT code). The gap with vibrations is from one snapshot, so its difference from the gap at rest is noisy. A gap is at Γ. It passes over one filled level for every 20 anions, and up to as many empty ones that are spread over fewer than ten atoms. The optical permittivity is from r²SCAN in VASP.", "check_against_measurements": {"summary": "This method failed its check, against internal photoemission from one group on 12 channels and photoemission from seven groups on silicon. Between channels, a change in the insulator's conduction edge over the channel's valence edge was 0.68 eV off (root mean square), where 0.5 was allowed and predicting no change gives 0.70. A change of insulator was 0.69 eV off for electrons, against 0.64, and 0.87 for holes, against 0.92. Without silica, both were about twice as far off as predicting no change. Against internal photoemission, the conduction edges of insulators other than silica lay 0.5 eV too low on silicon, on average, and 0.5 eV too high on germanium. Barriers for holes were 0.7 eV too high on average, and Al₂O₃'s and HfO₂'s on silicon 0.9 to 2.3 eV too high. Nine of the alloy channels weren't compared, SiGe among them. The channel's gap, which the barrier for electrons subtracts, is unchecked, as are the density, the permittivity and the bonds.", "properties": {}}, "caveats": ["By our own rule, a cell is partly crystallised if its cations' strongest Bragg peak is over half a perfect crystal's. Glassy ones have 0.15 to 0.4 of it, and some lie between.", "The hybrid's gaps of these glasses can miss those of real films by about 2 eV either way. Silica's is 9.9 eV against a measured 8.9 (Afanas'ev and Stesmans, 2000)."], "quench_ps": 14.7, "partly_crystallised": false, "density_g_cm3": 5.332, "optical_permittivity_zz": 3.65, "gap_ev": {"r2scan": 1.979, "hse06": 3.029, "dielectric_dependent_pbe0": 4.002, "dielectric_dependent_pbe0_with_vibrations": 3.576}, "cations": {"Al": {"anions_around": 4.833, "median_bond_angstrom": 1.835}, "Sn": {"anions_around": 5.643, "median_bond_angstrom": 2.063}}, "largest_force_left_ev_angstrom": 0.032, "structure_from_learned_potential": {"lattice_angstrom": [[11.472, 0.0, 0.0], [0.0, 11.472, 0.0], [0.0, 0.0, 11.472]], "sites_fractional": [["O", 0.3896, 0.5036, 0.3858], ["Al", 0.097, 0.2426, 0.482], ["O", 0.1001, 0.7684, 0.1382], ["O", 0.4859, 0.3063, 0.3642], ["Sn", 0.4624, 0.1358, 0.323], ["O", 0.723, 0.7666, 0.3593], ["Sn", 0.7987, 0.3646, 0.4337], ["O", 0.039, 0.1595, 0.8125], ["Sn", 0.6872, 0.4687, 0.8547], ["O", 0.4279, 0.8947, 0.8713], ["O", 0.6281, 0.0688, 0.7353], ["Sn", 0.1629, 0.3855, 0.0492], ["O", 0.833, 0.5744, 0.0904], ["Sn", 0.6945, 0.131, 0.0891], ["O", 0.9976, 0.4042, 0.672], ["O", 0.9173, 0.7281, 0.9153], ["Sn", 0.1127, 0.7042, 0.2987], ["Sn", 0.0988, 0.972, 0.4026], ["O", 0.8112, 0.0939, 0.9526], ["Sn", 0.045, 0.4075, 0.2989], ["O", 0.8515, 0.4023, 0.8877], ["O", 0.1368, 0.0954, 0.0809], ["O", 0.98, 0.952, 0.5321], ["O", 0.404, 0.785, 0.5261], ["O", 0.1957, 0.6925, 0.9087], ["Sn", 0.6388, 0.9282, 0.3426], ["O", 0.2794, 0.6805, 0.6882], ["O", 0.9463, 0.9494, 0.8285], ["Sn", 0.8754, 0.8153, 0.4576], ["O", 0.8427, 0.0877, 0.6834], ["O", 0.4383, 0.4636, 0.1827], ["Sn", 0.546, 0.7764, 0.9184], ["O", 0.462, 0.4788, 0.5999], ["O", 0.7708, 0.5987, 0.7661], ["O", 0.5, 0.9737, 0.2573], ["O", 0.1115, 0.459, 0.8936], ["O", 0.2379, 0.5339, 0.1096], ["Al", 0.7041, 0.7175, 0.679], ["Sn", 0.0162, 0.0352, 0.6833], ["O", 0.624, 0.393, 0.7102], ["O", 0.6199, 0.6384, 0.5729], ["Sn", 0.9965, 0.092, 0.9744], ["Sn", 0.4466, 0.6549, 0.6281], ["O", 0.3377, 0.1502, 0.1967], ["Al", 0.1834, 0.1409, 0.2235], ["Al", 0.1337, 0.9281, 0.1091], ["Sn", 0.007, 0.3351, 0.827], ["O", 0.3341, 0.1679, 0.4429], ["O", 0.8551, 0.7077, 0.592], ["O", 0.485, 0.2454, 0.8632], ["O", 0.5137, 0.4918, 0.8887], ["Al", 0.6323, 0.4839, 0.5783], ["O", 0.4427, 0.6831, 0.0309], ["O", 0.0126, 0.4499, 0.1317], ["Sn", 0.7041, 0.0819, 0.5718], ["Al", 0.8012, 0.7122, 0.0063], ["O", 0.6257, 0.5587, 0.2299], ["O", 0.555, 0.711, 0.7591], ["O", 0.1274, 0.885, 0.7072], ["Al", 0.5284, 0.4539, 0.3163], ["Al", 0.2957, 0.1147, 0.5843], ["O", 0.8145, 0.2457, 0.1454], ["Sn", 0.9163, 0.5594, 0.6693], ["Sn", 0.7885, 0.6302, 0.2531], ["O", 0.3335, 0.0885, 0.932], ["O", 0.2988, 0.4753, 0.7702], ["O", 0.6594, 0.6449, 0.9745], ["O", 0.3625, 0.032, 0.6916], ["O", 0.1893, 0.3591, 0.4603], ["O", 0.1533, 0.5376, 0.326], ["O", 0.1786, 0.9741, 0.2523], ["O", 0.5555, 0.2084, 0.1677], ["Sn", 0.4201, 0.1964, 0.0434], ["Al", 0.3078, 0.5365, 0.2559], ["O", 0.7, 0.8601, 0.9404], ["O", 0.9386, 0.6727, 0.3505], ["O", 0.2916, 0.8777, 0.077], ["O", 0.0096, 0.2751, 0.9956], ["O", 0.8547, 0.4562, 0.2949], ["Sn", 0.2664, 0.7052, 0.0725], ["O", 0.3144, 0.3249, 0.0003], ["Al", 0.2956, 0.9432, 0.9411], ["Al", 0.1931, 0.5763, 0.7986], ["O", 0.6725, 0.4087, 0.0238], ["Sn", 0.4725, 0.0738, 0.8156], ["O", 0.5603, 0.0775, 0.9846], ["Sn", 0.5442, 0.5334, 0.065], ["O", 0.7585, 0.9487, 0.4697], ["O", 0.3669, 0.267, 0.637], ["O", 0.2917, 0.6928, 0.2512], ["O", 0.1301, 0.1533, 0.6023], ["Sn", 0.2467, 0.8246, 0.5877], ["O", 0.2376, 0.9801, 0.512], ["O", 0.1595, 0.302, 0.2126], ["Sn", 0.7673, 0.9763, 0.8196], ["O", 0.8052, 0.7788, 0.1463], ["O", 0.6387, 0.4436, 0.4285], ["O", 0.0962, 0.1437, 0.3622], ["O", 0.9722, 0.323, 0.4331], ["Sn", 0.4351, 0.3788, 0.7646], ["O", 0.7965, 0.4709, 0.5714], ["O", 0.73, 0.865, 0.6946], ["Al", 0.8679, 0.912, 0.1863], ["O", 0.7527, 0.2092, 0.4698], ["O", 0.9495, 0.9003, 0.3173], ["Sn", 0.8516, 0.3982, 0.0723], ["O", 0.1389, 0.9269, 0.937], ["O", 0.0578, 0.6394, 0.7352], ["O", 0.1287, 0.7907, 0.4479], ["Sn", 0.3596, 0.3527, 0.4822], ["O", 0.5684, 0.0579, 0.456], ["O", 0.7437, 0.0038, 0.2084], ["Sn", 0.0548, 0.7954, 0.8479], ["O", 0.97, 0.9581, 0.0866]]}, "structure_after_r2scan": {"lattice_angstrom": [[11.222, -0.189, 0.0], [-0.189, 11.452, 0.071], [0.0, 0.071, 11.713]], "sites_fractional": [["O", 0.3886, 0.501, 0.3787], ["Al", 0.0981, 0.2408, 0.4763], ["O", 0.0968, 0.7652, 0.1465], ["O", 0.4962, 0.3076, 0.3635], ["Sn", 0.465, 0.1383, 0.3237], ["O", 0.7163, 0.7666, 0.3607], ["Sn", 0.797, 0.3674, 0.4359], ["O", 0.0426, 0.1573, 0.8069], ["Sn", 0.6863, 0.4753, 0.8581], ["O", 0.4268, 0.8946, 0.8733], ["O", 0.6277, 0.0712, 0.7373], ["Sn", 0.1665, 0.3794, 0.044], ["O", 0.8336, 0.5773, 0.0971], ["Sn", 0.6998, 0.1266, 0.0879], ["O", 0.9918, 0.4055, 0.6761], ["O", 0.9211, 0.7262, 0.9235], ["Sn", 0.1147, 0.7014, 0.3049], ["Sn", 0.1021, 0.9692, 0.4028], ["O", 0.8165, 0.0921, 0.9507], ["Sn", 0.0346, 0.3994, 0.2855], ["O", 0.8532, 0.4049, 0.8921], ["O", 0.1415, 0.0929, 0.0817], ["O", 0.9826, 0.9482, 0.5314], ["O", 0.4066, 0.7734, 0.5308], ["O", 0.1967, 0.6945, 0.9132], ["Sn", 0.6325, 0.9261, 0.3463], ["O", 0.2741, 0.6999, 0.6996], ["O", 0.944, 0.9451, 0.8244], ["Sn", 0.8707, 0.8156, 0.4584], ["O", 0.8448, 0.0859, 0.6786], ["O", 0.4347, 0.4563, 0.1824], ["Sn", 0.5434, 0.773, 0.9168], ["O", 0.4639, 0.47, 0.5853], ["O", 0.7723, 0.6027, 0.7661], ["O", 0.4933, 0.9739, 0.2624], ["O", 0.135, 0.4509, 0.8809], ["O", 0.238, 0.5299, 0.1069], ["Al", 0.7007, 0.7196, 0.6819], ["Sn", 0.0169, 0.0327, 0.6804], ["O", 0.6215, 0.4068, 0.7125], ["O", 0.6143, 0.6411, 0.58], ["Sn", 0.0058, 0.0844, 0.9674], ["Sn", 0.4347, 0.642, 0.6396], ["O", 0.3396, 0.1546, 0.199], ["Al", 0.1823, 0.1402, 0.2224], ["Al", 0.1322, 0.926, 0.114], ["Sn", 0.008, 0.3335, 0.8259], ["O", 0.3387, 0.172, 0.4457], ["O", 0.856, 0.7142, 0.5965], ["O", 0.4873, 0.2457, 0.8572], ["O", 0.509, 0.4861, 0.8933], ["Al", 0.6325, 0.4893, 0.5735], ["O", 0.441, 0.6817, 0.0325], ["O", 0.0122, 0.444, 0.1202], ["Sn", 0.7004, 0.0757, 0.5741], ["Al", 0.8026, 0.712, 0.0123], ["O", 0.6224, 0.5609, 0.2238], ["O", 0.5498, 0.7048, 0.7639], ["O", 0.1289, 0.8898, 0.7073], ["Al", 0.5293, 0.4571, 0.3134], ["Al", 0.297, 0.1184, 0.5856], ["O", 0.8217, 0.2453, 0.1398], ["Sn", 0.9157, 0.5624, 0.6695], ["Sn", 0.7857, 0.632, 0.255], ["O", 0.3326, 0.0876, 0.9334], ["O", 0.3274, 0.5093, 0.7512], ["O", 0.6606, 0.6413, 0.9719], ["O", 0.3618, 0.0293, 0.6895], ["O", 0.1918, 0.3611, 0.4655], ["O", 0.145, 0.5309, 0.3197], ["O", 0.1786, 0.974, 0.253], ["O", 0.5621, 0.2047, 0.1677], ["Sn", 0.424, 0.1935, 0.0455], ["Al", 0.3042, 0.53, 0.253], ["O", 0.6984, 0.8612, 0.9393], ["O", 0.9338, 0.6715, 0.3552], ["O", 0.2906, 0.8772, 0.0791], ["O", 0.0233, 0.2686, 0.9864], ["O", 0.8526, 0.4507, 0.2907], ["Sn", 0.2619, 0.7038, 0.0764], ["O", 0.3226, 0.3233, 0.9994], ["Al", 0.2957, 0.9406, 0.9447], ["Al", 0.1995, 0.584, 0.8005], ["O", 0.6674, 0.4068, 0.0241], ["Sn", 0.4698, 0.075, 0.8159], ["O", 0.5618, 0.0811, 0.9839], ["Sn", 0.5377, 0.5292, 0.0628], ["O", 0.7595, 0.9535, 0.4663], ["O", 0.3609, 0.2666, 0.6397], ["O", 0.2931, 0.6874, 0.2498], ["O", 0.1296, 0.1516, 0.5957], ["Sn", 0.2564, 0.8345, 0.5918], ["O", 0.2443, 0.9833, 0.5085], ["O", 0.1574, 0.3003, 0.2094], ["Sn", 0.7654, 0.9782, 0.8187], ["O", 0.7981, 0.7794, 0.1484], ["O", 0.6441, 0.4598, 0.4231], ["O", 0.0987, 0.1413, 0.3605], ["O", 0.968, 0.3138, 0.4255], ["Sn", 0.4373, 0.3772, 0.7605], ["O", 0.7997, 0.4784, 0.5663], ["O", 0.7218, 0.8693, 0.6937], ["Al", 0.8659, 0.912, 0.1895], ["O", 0.7258, 0.2307, 0.505], ["O", 0.9474, 0.8998, 0.3187], ["Sn", 0.844, 0.4032, 0.0717], ["O", 0.1358, 0.928, 0.9385], ["O", 0.0566, 0.6396, 0.7431], ["O", 0.1345, 0.7895, 0.4484], ["Sn", 0.365, 0.3523, 0.4806], ["O", 0.5644, 0.0539, 0.4576], ["O", 0.7421, 0.0032, 0.2103], ["Sn", 0.0556, 0.7956, 0.8453], ["O", 0.9686, 0.9564, 0.0879]]}, "run_times": ["r²SCAN and HSE06 on the channel's crystal in our DFT code (8 atoms): 26 s on 16 vCPUs (Intel Xeon).", "melt, quench and vibrations of the glass with PET-MAD, 6 runs (114 atoms): 1,437 to 2,734 s each on 4 vCPUs (AMD EPYC, Intel Xeon).", "r²SCAN relaxation of the glass in our DFT code, 6 runs (114 atoms): 235 to 470 s each on 16 vCPUs (AMD EPYC, Intel Xeon).", "levels of the glass in our DFT code, once with HSE06 and twice with dielectric-dependent PBE0, 6 runs (114 atoms): 297 to 503 s each on 16 vCPUs (AMD EPYC, Intel Xeon).", "melt and quench of the insulator on the channel with PET-MAD, 10 runs (235 atoms): 622 to 3,189 s each on 16 vCPUs (AMD EPYC, Intel Xeon).", "r²SCAN relaxation of the stack in our DFT code, 10 runs (235 atoms): 167 to 335 s each on 16 vCPUs (AMD EPYC, Intel Xeon)."]}